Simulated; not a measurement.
{"property": "binding of a point defect to a dislocation", "host": "GaAs", "host_structure": "zinc-blende", "dislocation": "perfect screw dislocation", "burgers_vector": "1/2⟨110⟩, 4.01 Å long", "line": "⟨110⟩", "form": "glide set, reconstructed with a double period, which in r²SCAN lies 0.04 eV/Å above the lowest form found", "defect": "Se in place of As", "series": ["Substitutes for As, and its vacancy, at the perfect screw dislocation (glide set) in GaAs, by defect", "Se in place of As at the dislocations of GaAs, by dislocation"], "definition": "The defect's energy in the perfect crystal less that at its best place found at the core, each over the same cell without it, so that a positive value means attraction. The defect is defined by the atoms added and removed, and may take any shape. The main value has the Fermi level at the middle of each method's own gap, and on each side the charge that HSE06 makes stable there, among those found. The cores' own bands keep their filling.", "cell": "A periodic cell of 576 atoms, 16.0 Å long along the line, has two straight dislocations of opposite sign. Each lies 20 Å from the nearest other, and the cell was strained to cancel its mean stress, except along the line. They were begun undissociated, and the cell is too small for widely split partials. One dislocation takes the defect.", "method": "Plane-wave PAW DFT in our DFT code, at 0 K, with no vibrations or spin–orbit coupling. Every run has a cutoff of 330 eV (the middle of its fade, and below the program's default for many elements), with our DFT code's larger frozen core for As, and Gaussian smearing of 0.01 eV. r²SCAN relaxed the structures, at its own lattice. The values in HSE06 and a dielectric-dependent r²SCAN hybrid (8.6% exact exchange, which is 1/ε∞ in r²SCAN) are single points on those. Each supercell's energy follows our DFT code's search for lower electronic states, magnetic ones included. The reference is a perfect supercell of 576 atoms with the same length along the line. Forces are under 0.02 eV/Å, at the k-point (¼, ¼, ¼). Charged cells have Kumagai and Oba's correction, with r²SCAN's static permittivity (a mean of 13.7), and the two cells are aligned by the potential at the atoms farthest from the cores. A charge counts only where our own test finds its carriers bound to the defect, and not spread through the cell or along a core. A carrier that only a hybrid's own relaxation would trap is missed.", "search": "At the core the learned potential PET-MAD made 63 relaxations, from unlike sites and from random leaps. At each charge of the main search another learned potential relaxed 43 starts. DFT relaxed 21 structures: the lowest of those and some sites picked for their strain or bonding, and at other charges its own lowest and some with a bond opened. The perfect crystal was searched likewise, with 3 in DFT.", "known_errors": "This kind of calculation missed its small check against measurements. In Si, r²SCAN binds neutral O 44% and neutral B 90% more strongly than measured, and neutral Au 53% more weakly, though measurements average over sites. A weaker check of sites, mostly against images of nitride alloys, passed with 9 of 10: in eight cases in GaN, AlN and diamond (four from one experiment) r²SCAN puts the solute on the observed side of the core, as its size alone would, and in GaN it picks the dislocation that gathers more Al, but not the one that gathers more Mg. Binding energies in other hosts, and the charge levels, are unchecked. In 15 repeats, a cell with 1.8 times the atoms changed r²SCAN's binding by 0.025 eV (3%) on average, and by up to 0.08 eV (20%) for a charged dopant in GaAs. In 5, a longer line changed it by 0.016 eV (1%) on average. In 29 random cases, two searches from different seeds, one twice as wide and neither with exchanges of atoms, gave main values within 0.05 eV in 25. For a vacancy and an interstitial in SiC they differed by 0.6 and 0.7 eV (19 and 66%). In 6 cases the energy at some charge differed by over 0.1 eV, so the other charges and the levels are less sure. On 67 bindings in 14 semiconductors, r²SCAN in VASP differed by 0.024 eV (2%) on average, and at most by 0.18 eV (43%), for Cu in InP. That leaves out five in which VASP ended in another spin state, and those in which it gave no value. In 58 tests of r²SCAN, PBEsol and RPBE on small cells, these settings gave forces within 0.5% of those at 600 eV with the default cores.", "charge": {"at_the_core": -1, "in_the_perfect_crystal": 1}, "binding_energy_eV": {"r²SCAN": 0.44, "HSE06": 0.36, "dielectric-dependent r²SCAN hybrid": 0.48}, "agreement": "All find attraction. They span 0.12 eV, or 28% of their mean size.", "by_charge": {"+1": {"r²SCAN at the core": "3 Ga at 2.41–2.52 Å, 0.0 μB", "r²SCAN in the perfect crystal": "4 Ga at 2.56–2.57 Å, 0.0 μB", "binding_eV": {"r²SCAN": 0.25, "HSE06": 0.29}}, "0": {"r²SCAN at the core": "3 Ga at 2.43–2.47 Å, 1.0 μB", "r²SCAN in the perfect crystal": "leaves electrons in a band"}, "−1": {"r²SCAN at the core": "3 Ga at 2.40–2.46 Å, 0.0 μB", "r²SCAN in the perfect crystal": "leaves electrons in a band"}, "−3": {"r²SCAN at the core": "changes the other dislocation's bonds, probably by passing carriers to it", "r²SCAN in the perfect crystal": "not calculated"}}, "charge_levels": {"about": "Transitions between the charges that count, in eV above the perfect crystal's valence edge, so with no shallow, hydrogen-like ones. HSE06 has only the charges that r²SCAN makes stable, or nearly so, in or near its gap, at the core or in the crystal. The core's are given only within the window in which the clean core stays neutral, as judged by the clean array's bands and by opening a bond to trap two carriers. Here it's narrowed by a deeper trap, which separate runs found by relaxing a guest's charged form without the guest.", "r²SCAN": {"crystal's_gap": 0.96, "in_the_perfect_crystal": "none found", "window": [0.14, 0.79], "at_the_core": {"+1/0": 0.35, "0/−1": 0.41}, "binding_eV_with_the_Fermi_level_at_the_window's_ends": [0.25, 1.07]}, "HSE06": {"crystal's_gap": 1.36, "in_the_perfect_crystal": "none found", "window": [0.17, 1.1], "at_the_core": {"+1/−1": 0.65}, "binding_eV_with_the_Fermi_level_at_the_window's_ends": [0.29, 1.2]}}, "by_place": {"about": "r²SCAN's binding at each unlike place that it relaxed, with the charge +1 there and in the perfect crystal.", "columns": ["x from the core's middle (Å)", "y", "the clean site's volume (% over the crystal's)", "nearest atoms", "binding (eV)"], "rows": [[0.6, -0.5, 5.6, "3 Ga at 2.41–2.52 Å", 0.25], [-3.2, -0.2, 5.2, "4 Ga at 2.53–2.68 Å", 0.24], [-0.9, 3.2, 0.2, "4 Ga at 2.51–2.65 Å", 0.21], [2.7, 2.9, 2.8, "3 Ga at 2.45–2.53 Å", 0.19], [4.1, -0.4, -3.6, "4 Ga at 2.49–2.64 Å", 0.09], [-9.9, -10.1, 0.2, "4 Ga at 2.56–2.57 Å", 0.01, "between the dislocations"], [0.6, -0.4, 5.6, "3 Ga at 2.45–2.49 Å", -0.1]]}, "structures_in_r²SCAN": {"about": "Of the main states. Atoms are given in Å from the guest, with z along the line, and at the core y normal to {111}. The crystal's nearest neighbours are 2.45 Å apart. A Löwdin charge depends on its basis, and suits only a comparison of the two places.", "clean_core": {"period_ang": 8.02, "in_8.02_ang_of_line": {"rings_of_3_4_5_or_7_atoms": {"5": 4, "7": 8}, "atoms_without_their_four_usual_neighbours": {"As bonded to 1 As and 3 Ga": 2, "Ga bonded to 3 As and 1 Ga": 2}}, "shortest_and_longest_bonds_ang": {"Ga–As": [2.39, 2.62], "As–As": [2.59, 2.59], "Ga–Ga": [2.61, 2.61]}, "least_and_greatest_bond_angle_deg": [91, 127]}, "at_the_core": {"ang_from_the_core's_middle": 0.8, "clean_site's_Voronoi_volume_percent_over_the_crystal's": 5.6, "clean_site's_neighbours": {"As": 1, "Ga": 3}, "electron's_potential_energy_at_the_clean_site_over_the_far_atoms'_eV": -0.39, "nearest_atoms": "3 Ga at 2.40–2.46 Å", "ang_off_its_site": 0.49, "host_atoms_that_moved_over_0.3_bonds": 0, "Lowdin_charge_e": -0.05, "moment_added_to_the_cell_muB": 0.0, "charge_correction_eV": 0.05, "atoms": ["Se 0.00 0.00 0.00", "Ga -1.77 1.10 1.21", "Ga 2.15 0.87 0.69", "Ga -0.16 -2.45 -0.21", "As -0.27 -0.12 -3.25", "As 3.27 0.05 -1.41", "As -1.62 3.35 -0.02", "As 0.97 -3.15 1.92", "Ga 1.94 0.81 -3.33", "As -3.92 0.15 0.57", "As 1.92 3.30 1.28", "As 1.01 -3.24 -2.19", "As -2.51 -3.06 -0.82", "As 3.24 0.03 2.67", "Ga 0.68 4.14 -0.59", "Ga -1.79 1.21 3.70"]}, "in_the_perfect_crystal": {"nearest_atoms": "4 Ga at 2.56–2.57 Å", "ang_off_its_site": 0.0, "host_atoms_that_moved_over_0.3_bonds": 0, "Lowdin_charge_e": 0.0, "moment_added_to_the_cell_muB": 0.0, "charge_correction_eV": 0.06, "atoms": ["Se 0.00 0.00 0.00", "Ga 2.42 0.86 0.00", "Ga -1.21 0.85 2.09", "Ga -1.21 0.86 -2.09", "Ga 0.00 -2.57 0.00", "As -1.15 3.29 2.00", "As -3.49 -0.01 -2.00", "As -3.49 -0.01 2.00", "As -1.15 3.29 -2.00", "As 3.47 -0.01 -2.02", "As -2.33 -3.27 0.00", "As 0.01 -0.01 -4.02", "As 0.01 -0.01 4.02", "As 3.47 -0.01 2.02", "As 2.31 3.29 0.00", "As 1.17 -3.27 2.02", "As 1.17 -3.27 -2.02"]}}, "run_times": ["r²SCAN relaxation of the host alone in the dipole's cell, with a search for lower electronic states, in our DFT code (576 atoms): 50 s on one H100.", "a search of a defect's sites and shapes, with the learned potential PET-MAD, 2 runs (576 atoms): 190 to 237 s each on 16 vCPUs (AMD EPYC).", "r²SCAN relaxation of the defect in the dipole's cell, with a search for lower electronic states, in our DFT code, 21 runs (576 atoms): 51 to 299 s each on one H100.", "relaxations with a learned potential, and not DFT, 7 runs (576 atoms): 4 to 13 s each on one shared H100.", "r²SCAN relaxation of the host after the guest has left, in the dipole's cell, with a search for lower electronic states, in our DFT code, 2 runs (576 atoms): 50 to 54 s each on one H100.", "HSE06 single point of the defect in the dipole's cell, with a search for lower electronic states, in our DFT code, 4 runs (576 atoms): 118 to 121 s each on one H100.", "HSE06 single point of the host alone in the dipole's cell, with a search for lower electronic states, in our DFT code (576 atoms): 85 s on one H200.", "r²SCAN relaxation of carriers that the clean core traps, in the dipole's cell, with a search for lower electronic states, in our DFT code, 3 runs (576 atoms): 52 to 392 s each on one H200.", "HSE06 single point of carriers that the clean core traps, in the dipole's cell, with a search for lower electronic states, in our DFT code, 2 runs (576 atoms): 87 to 94 s each on one H200.", "r²SCAN relaxation of carriers that the clean core traps, in the dipole's cell, with a search for lower electronic states, in our DFT code (576 atoms): 57 s on one H100.", "dielectric-dependent r²SCAN hybrid single point of the defect in the dipole's cell, with a search for lower electronic states, in our DFT code (576 atoms): 145 s on one H100.", "dielectric-dependent r²SCAN hybrid single point of the host alone in the dipole's cell, with a search for lower electronic states, in our DFT code (576 atoms): 117 s on one H200.", "r²SCAN relaxation of the host alone in the perfect supercell, with a search for lower electronic states, in our DFT code (576 atoms): 41 s on one H100.", "r²SCAN relaxation of the defect in the perfect supercell, with a search for lower electronic states, in our DFT code, 3 runs (576 atoms): 50 to 105 s each on one H100.", "HSE06 single point of the defect in the perfect supercell, with a search for lower electronic states, in our DFT code (576 atoms): 120 s on one H100.", "HSE06 single point of the host alone in the perfect supercell, with a search for lower electronic states, in our DFT code (576 atoms): 87 s on one H200.", "dielectric-dependent r²SCAN hybrid single point of the defect in the perfect supercell, with a search for lower electronic states, in our DFT code (576 atoms): 144 s on one H100.", "dielectric-dependent r²SCAN hybrid single point of the host alone in the perfect supercell, with a search for lower electronic states, in our DFT code (576 atoms): 114 s on one H200."]}